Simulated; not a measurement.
{"material": "amorphous SiO₂/largely crystalline HfO₂ with an oxide layer of 75% Ac and 25% Gd", "family": "dipole layers between amorphous silica and largely crystalline hafnia", "design": {"dopant": "Gd", "codopant": "Ac", "share": 75}, "added_cations_1e14_per_cm2": {"Ac": 5.44, "Gd": 1.81}, "method": "Learned potentials made this structure. NEP89 quenched the two films, and PET-MAD relaxed them, and then, with every mass set to 25 u, melted the middle of the stack at 5000 K, held it at 3200 K for 4.5 ps, cooled it to 1400 K in 9 ps and then to 100 K, and relaxed it. r²SCAN in VASP at 420 eV (PAW, Γ point, dipole correction) then relaxed it for up to 12 steps, towards 0.12 eV/Å. Atoms tagged 0 stayed where the potentials put them, and those tagged 2 moved as one body. A threshold shift is the vacuum step of a blank, which is the same stack with a layer of HfO₂, less this stack's. The learned potential is poor for open 4f shells, so it melted Y in place of Gd, and only the DFT relaxation tells the two apart. There Gd is trivalent, with its 4f electrons held in the core, so their levels are left out of the gap. Our DFT code has no PAW file of Eu, Gd or Yb with 4f in the core, so VASP calculated these cells. The undoped ones are our DFT code's.", "check_against_measurements": "This method missed its check: for six elements, differences between mean shifts were 0.32 V off, where 0.25 was allowed and predicting no change gives 0.44. That supports a large change's direction, and not its size. The other quantities are unchecked. No measured shift was compared for Ac. Measured with Gd alone, in other stacks: about −0.35 V from a cap of unknown dose, though +0.11 V without the gate's silicon overlayer (Caraveo-Frescas et al., Applied Physics Letters, 2012).", "limits": "There is no silicon channel, gate metal or fixed charge, and the layer was put at the interface by hand. The potentials have no explicit long-range electrostatics. PET-MAD's energies favour large dipoles more than r²SCAN's do, so it probably exaggerates differences between layers. The slab's free faces can set its gap. The melt's height is fixed by an assumed volume for each oxide, which the added thickness mostly repeats.", "note": "This is one small glass. Its step scatters from glass to glass by 0.6 to 1.2 V, depending on the layer, so only the mean of many is a prediction. A state's shares are of its weight inside VASP's PAW spheres, and another division would give other shares.", "zero_of_the_shifts": "The blank only adds HfO₂ to HfO₂, which should shift nothing, yet its vacuum step lies 0.26 ± 0.05 V from that of the stack with no layer, for an unknown cause. So the zero of these shifts is unsure by about that much, and those from the blank were mostly more negative than the measured ones.", "threshold_shift_of_all_cells_V": {"mean": -0.62, "standard_error": 0.065, "cells": 128, "mean_from_the_stack_with_no_layer": -0.355}, "r2SCAN": {"vacuum_step_hafnia_less_silica_eV": -1.337, "slab_gap_eV": 4.263, "highest_filled_state_shares": {"Si": 0.0, "O": 0.93, "Hf": 0.03, "Ac": 0.03, "Gd": 0.0}, "lowest_empty_state_shares": {"Si": 0.0, "O": 0.14, "Hf": 0.86, "Ac": 0.0, "Gd": 0.0}, "threshold_shift_V": -0.036, "largest_force_left_eV_per_angstrom": 0.076, "dopants": {"Ac": {"effective_coordination_number": 5.41, "oxygen_bond_angstrom": 2.535, "share_of_its_oxygens_on_Si": 0.48, "share_of_its_oxygens_on_Hf": 0.48}, "Gd": {"effective_coordination_number": 4.92, "oxygen_bond_angstrom": 2.257, "share_of_its_oxygens_on_Si": 0.4, "share_of_its_oxygens_on_Hf": 0.5}}, "Si_O_Si_bridges": 42, "oxygens_on_one_Si": 12, "O_O_bonds": 0}, "structure_from_the_learned_potentials": {"cell_angstrom": [10.5, 10.5, 30.0], "elements": "Si Si Si O Si O Si O O O O Si Si Si Si O O Si O Si Si O O Si O Si O O Si O O Si O Si O Si Si O Si Si Si O O O O O O O O Si O O O O Si O O O O O O O O O O O O O O O O O O Hf Hf O O O O O O O O O Hf O O O O O O O O Hf O O O Hf O Hf O O Hf O Hf Hf Hf O O O Hf O O Hf Hf O O Hf O O Hf Hf O O O Hf Hf O O Hf Hf O Hf O O O O Hf Hf O O Hf O O Ac Gd O Ac O O O Ac O O Ac O Ac O Ac O O O Gd O", "tags": "10111100011101110101110110100110100001000111000001010100100100000101011121111211211122212221211122121122112222222211222211212111121121211212122111111111111111111111", "positions_angstrom": [[3.544, 6.78, 11.423], [4.583, 10.281, 6.265], [6.236, 7.72, 11.137], [6.923, 1.22, 11.632], [10.004, 8.958, 12.039], [7.923, 3.848, 10.252], [7.96, 3.932, 8.65], [3.571, 0.845, 5.507], [2.392, 4.998, 7.769], [4.128, 1.025, 14.942], [5.958, 6.866, 9.804], [6.0, 5.451, 15.862], [2.43, 1.911, 6.024], [3.418, 0.33, 13.701], [3.082, 1.363, 11.563], [2.904, 0.815, 10.064], [4.439, 0.126, 7.868], [3.885, 3.932, 12.725], [9.932, 1.533, 7.523], [8.628, 6.303, 12.056], [7.849, 0.036, 11.084], [4.71, 7.904, 11.678], [4.771, 2.489, 9.045], [1.876, 8.242, 13.554], [3.231, 2.975, 11.524], [3.667, 1.329, 8.669], [3.118, 6.575, 9.886], [2.744, 3.464, 5.596], [8.448, 7.494, 6.822], [6.443, 5.417, 17.463], [6.03, 3.818, 15.558], [3.612, 7.319, 6.552], [4.067, 5.365, 11.991], [7.721, 10.218, 6.083], [0.664, 5.128, 5.903], [2.115, 6.365, 8.6], [6.062, 6.389, 8.29], [8.975, 10.187, 12.213], [2.249, 4.91, 6.144], [8.604, 1.15, 8.377], [9.87, 1.815, 5.919], [2.934, 3.897, 14.019], [10.322, 8.614, 10.486], [8.924, 6.448, 10.457], [9.361, 3.34, 5.582], [0.924, 1.578, 5.454], [7.606, 2.42, 8.192], [9.434, 7.773, 8.1], [8.337, 8.736, 5.781], [9.94, 7.318, 9.55], [4.711, 6.505, 7.43], [2.121, 1.064, 12.907], [7.852, 10.403, 7.696], [7.012, 9.133, 10.85], [9.651, 4.77, 6.325], [9.295, 4.494, 7.898], [0.682, 6.35, 9.289], [6.132, 10.405, 5.738], [3.072, 6.178, 5.496], [9.247, 5.141, 12.942], [4.128, 8.732, 5.966], [7.008, 7.414, 7.515], [8.808, 6.131, 5.991], [6.715, 4.896, 8.28], [2.352, 7.602, 7.561], [0.792, 9.27, 12.933], [8.712, 0.802, 5.34], [9.354, 7.648, 12.764], [2.51, 1.845, 7.651], [8.763, 0.648, 9.891], [7.046, 6.731, 12.151], [5.386, 3.333, 12.811], [8.65, 1.71, 24.587], [3.087, 6.997, 20.535], [8.822, 0.103, 20.549], [7.571, 10.138, 15.121], [1.532, 10.053, 17.452], [8.62, 3.461, 22.632], [2.061, 5.311, 20.304], [10.12, 3.31, 18.77], [0.965, 8.696, 24.66], [4.495, 8.723, 20.997], [7.685, 4.793, 19.872], [9.915, 6.82, 18.9], [4.774, 5.198, 23.117], [8.653, 8.703, 24.596], [8.617, 10.45, 22.64], [4.468, 5.972, 15.809], [5.894, 3.452, 22.82], [3.404, 1.703, 24.599], [8.623, 6.961, 22.631], [7.611, 1.968, 20.175], [0.65, 6.955, 22.831], [3.229, 3.523, 20.164], [4.497, 1.663, 20.951], [9.914, 5.189, 21.058], [3.406, 8.694, 24.587], [7.364, 6.952, 24.213], [9.272, 8.807, 17.23], [10.03, 5.207, 23.118], [10.299, 10.471, 19.278], [8.723, 2.733, 14.78], [7.358, 3.456, 24.213], [3.371, 6.932, 22.639], [8.759, 6.764, 20.487], [3.103, 0.032, 20.5], [10.03, 8.702, 23.13], [3.364, 10.455, 22.642], [3.365, 3.443, 22.633], [3.404, 5.19, 24.593], [10.03, 1.704, 23.125], [0.963, 1.705, 24.655], [0.96, 5.204, 24.651], [7.361, 10.454, 24.221], [5.691, 8.703, 19.227], [4.465, 10.439, 19.011], [0.642, 3.454, 22.834], [2.115, 10.45, 24.23], [6.214, 8.7, 24.644], [0.643, 10.452, 22.847], [9.07, 3.414, 20.518], [5.87, 5.405, 19.347], [6.209, 5.203, 24.642], [6.504, 1.458, 17.385], [8.65, 5.211, 24.583], [0.642, 1.352, 17.881], [5.88, 1.51, 19.304], [7.178, 10.104, 19.423], [1.741, 7.215, 17.803], [2.113, 6.946, 24.223], [0.44, 8.664, 18.535], [1.997, 8.739, 20.145], [4.773, 1.704, 23.122], [9.484, 8.651, 20.921], [6.211, 1.709, 24.646], [9.968, 1.698, 21.103], [6.873, 7.208, 19.912], [4.782, 8.698, 23.12], [7.74, 10.177, 16.999], [5.889, 10.453, 22.836], [9.241, 1.163, 17.204], [2.114, 3.45, 24.221], [5.896, 6.948, 22.822], [4.549, 5.234, 20.926], [3.695, 3.124, 16.249], [0.86, 5.2, 18.244], [5.11, 3.405, 19.072], [6.745, 1.645, 14.076], [2.698, 3.954, 18.282], [4.329, 0.546, 12.325], [6.005, 8.87, 17.287], [0.252, 3.68, 14.252], [7.188, 6.251, 15.161], [1.302, 2.439, 16.315], [9.288, 7.217, 15.383], [10.159, 5.049, 16.196], [8.237, 3.411, 16.968], [1.405, 7.489, 14.873], [3.494, 8.058, 16.515], [4.397, 7.026, 18.924], [3.108, 9.255, 14.055], [2.307, 7.25, 12.358], [6.019, 3.015, 10.663], [2.162, 1.67, 19.721]]}, "structure_after_r2SCAN": {"cell_angstrom": [10.5, 10.5, 30.0], "elements": "Si Si Si O Si O Si O O O O Si Si Si Si O O Si O Si Si O O Si O Si O O Si O O Si O Si O Si Si O Si Si Si O O O O O O O O Si O O O O Si O O O O O O O O O O O O O O O O O O Hf Hf O O O O O O O O O Hf O O O O O O O O Hf O O O Hf O Hf O O Hf O Hf Hf Hf O O O Hf O O Hf Hf O O Hf O O Hf Hf O O O Hf Hf O O Hf Hf O Hf O O O O Hf Hf O O Hf O O Ac Gd O Ac O O O Ac O O Ac O Ac O Ac O O O Gd O", "tags": "10111100011101110101110110100110100001000111000001010100100100000101011121111211211122212221211122121122112222222211222211212111121121211212122111111111111111111111", "positions_angstrom": [[3.477, 6.825, 11.418], [4.583, 10.281, 6.265], [6.194, 7.737, 11.124], [6.841, 1.255, 11.582], [9.928, 9.009, 12.051], [7.958, 3.864, 10.249], [7.96, 3.932, 8.65], [3.571, 0.845, 5.507], [2.392, 4.998, 7.769], [4.024, 1.028, 14.958], [5.945, 6.859, 9.798], [5.89, 5.406, 15.902], [2.43, 1.911, 6.024], [3.337, 0.353, 13.694], [3.064, 1.386, 11.549], [2.901, 0.812, 10.055], [4.439, 0.126, 7.868], [3.792, 3.959, 12.742], [9.932, 1.533, 7.523], [8.585, 6.33, 12.068], [7.781, 0.069, 11.068], [4.667, 7.926, 11.649], [4.771, 2.489, 9.045], [1.797, 8.286, 13.531], [3.207, 2.999, 11.49], [3.667, 1.329, 8.669], [3.129, 6.556, 9.869], [2.744, 3.464, 5.596], [8.448, 7.494, 6.822], [6.277, 5.351, 17.528], [5.93, 3.773, 15.595], [3.612, 7.319, 6.552], [3.922, 5.418, 12.056], [7.721, 10.218, 6.083], [0.664, 5.128, 5.903], [2.115, 6.365, 8.6], [6.062, 6.389, 8.29], [8.893, 10.235, 12.215], [2.249, 4.91, 6.144], [8.604, 1.15, 8.377], [9.87, 1.815, 5.919], [2.816, 3.857, 14.012], [10.275, 8.656, 10.499], [8.914, 6.469, 10.468], [9.361, 3.34, 5.582], [0.924, 1.578, 5.454], [7.606, 2.42, 8.192], [9.434, 7.773, 8.1], [8.337, 8.736, 5.781], [9.93, 7.344, 9.569], [4.711, 6.505, 7.43], [2.062, 1.08, 12.861], [7.852, 10.403, 7.696], [6.965, 9.152, 10.818], [9.651, 4.77, 6.325], [9.295, 4.494, 7.898], [0.685, 6.39, 9.298], [6.132, 10.405, 5.738], [3.072, 6.178, 5.496], [9.194, 5.189, 12.982], [4.128, 8.732, 5.966], [7.008, 7.414, 7.515], [8.808, 6.131, 5.991], [6.715, 4.896, 8.28], [2.352, 7.602, 7.561], [0.69, 9.333, 12.978], [8.712, 0.802, 5.34], [9.278, 7.696, 12.759], [2.51, 1.845, 7.651], [8.743, 0.655, 9.89], [6.998, 6.746, 12.136], [5.307, 3.403, 12.836], [8.494, 1.698, 24.644], [2.992, 6.99, 20.584], [8.723, 0.087, 20.606], [7.459, 10.098, 15.214], [1.422, 10.076, 17.502], [8.464, 3.449, 22.69], [1.977, 5.31, 20.375], [10.023, 3.272, 18.872], [0.809, 8.684, 24.718], [4.383, 8.703, 21.078], [7.587, 4.788, 19.91], [9.847, 6.853, 19.015], [4.618, 5.186, 23.174], [8.498, 8.691, 24.654], [8.461, 10.438, 22.698], [4.35, 5.916, 15.834], [5.738, 3.44, 22.878], [3.248, 1.691, 24.656], [8.467, 6.948, 22.688], [7.511, 1.954, 20.21], [0.494, 6.943, 22.888], [3.139, 3.522, 20.218], [4.384, 1.619, 21.037], [9.771, 5.174, 21.139], [3.25, 8.682, 24.644], [7.208, 6.94, 24.27], [9.184, 8.793, 17.284], [9.874, 5.195, 23.175], [10.224, 10.431, 19.381], [8.605, 2.658, 14.838], [7.202, 3.444, 24.27], [3.215, 6.92, 22.696], [8.652, 6.761, 20.548], [2.995, 0.015, 20.546], [9.874, 8.69, 23.187], [3.208, 10.443, 22.699], [3.209, 3.431, 22.69], [3.248, 5.178, 24.65], [9.875, 1.692, 23.182], [0.807, 1.692, 24.712], [0.805, 5.192, 24.708], [7.206, 10.442, 24.278], [5.588, 8.682, 19.304], [4.364, 10.409, 19.084], [0.486, 3.442, 22.892], [1.959, 10.438, 24.287], [6.059, 8.688, 24.702], [0.487, 10.439, 22.904], [8.942, 3.403, 20.57], [5.769, 5.401, 19.408], [6.053, 5.191, 24.699], [6.388, 1.408, 17.472], [8.495, 5.199, 24.641], [0.515, 1.359, 17.967], [5.776, 1.48, 19.366], [7.061, 10.08, 19.535], [1.631, 7.235, 17.8], [1.958, 6.934, 24.281], [0.358, 8.67, 18.543], [1.913, 8.719, 20.19], [4.617, 1.692, 23.18], [9.338, 8.646, 21.045], [6.055, 1.697, 24.703], [9.827, 1.691, 21.182], [6.772, 7.187, 19.973], [4.626, 8.686, 23.177], [7.642, 10.146, 17.079], [5.733, 10.441, 22.893], [9.131, 1.119, 17.332], [1.958, 3.438, 24.279], [5.74, 6.936, 22.879], [4.45, 5.235, 20.999], [3.597, 3.138, 16.29], [0.746, 5.187, 18.256], [5.015, 3.379, 19.194], [6.614, 1.6, 14.111], [2.618, 3.94, 18.367], [4.298, 0.581, 12.348], [5.925, 8.841, 17.389], [0.134, 3.579, 14.281], [7.089, 6.216, 15.237], [1.166, 2.446, 16.427], [9.215, 7.196, 15.378], [10.034, 5.032, 16.261], [8.122, 3.398, 17.034], [1.362, 7.486, 14.832], [3.42, 8.065, 16.502], [4.299, 7.019, 18.989], [3.044, 9.276, 14.025], [2.209, 7.385, 12.253], [5.978, 3.113, 10.692], [2.071, 1.657, 19.794]]}, "run_times": ["melt and quench of 2 cells with the learned potential PET-MAD, 64 runs (164 atoms): 2,941 to 5,178 s each on 4 vCPUs (AMD EPYC, Intel Xeon).", "r²SCAN relaxation in VASP, 128 runs (164 atoms): 1,108 to 4,688 s each on 16 vCPUs (AMD EPYC, Intel Xeon).", "HSE06 single point in VASP, 4 runs (164 atoms): 1,620 to 2,258 s each on 16 vCPUs (AMD EPYC, Intel Xeon)."]}